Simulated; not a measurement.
{"case": "Sn in place of Ga at the interface of Pt(110) on β-Ga₂O₃(100)", "method": "The results below are calculated by density functional theory, and not measured. Each follows the name of its functional. The learned potential PET-MAD relaxed 91 starting structures. From its lowest, undistorted sites and displacements of the best, r²SCAN in our DFT code (PAW, 500 eV, Gaussian smearing of 0.1 eV) relaxed 15 to 0.02 eV/Å on a shifted 4×3 k-mesh, and gave the listed sites' values on 7×5. The slab has a dipole correction. Its two ends are held, at the distance that PET-MAD's relaxation or else the clean cell gave, unless r²SCAN's stress across it was over 0.3 GPa and so reset that. HSE06, also in our DFT code, ran on the whole cell at r²SCAN's structures. Its value is its difference from r²SCAN on 4×3, added to r²SCAN's. Taking that on 2×2 instead moves the energies and shifts that are given by up to 0.02 eV. For 4 of HSE06's sites our DFT code warned that a state with a gap or unpaired electrons might lie lower, which wasn't pursued. Band edges are the bulk crystal's in the same functional, placed in the cell by the potential at its atoms. For the lower density, only each region's lowest site, and any undistorted rival of a distorted one, were relaxed again by r²SCAN in a wider cell, with spin where they had it and values on 3×4. The meshes leave a change of under about 0.03 eV between the densities unresolved. A site has spin only where a moment is given. Nothing has spin–orbit coupling.", "check_against_measurements": "Too few measurements were found to check this method on compounds: r²SCAN missed 5 measured shifts of the barrier, all but one by hydrogen at an unknown density, by 0.06 eV (root mean square), against 0.14 eV for guessing no change. At contacts on Si and Ge the same method failed its checks of both segregation energies and shifts. No measurement tested a segregation or partition energy at a contact on a compound, which site is lowest, the barriers themselves, or any value in HSE06 or at the lower density.", "numerical_checks": "In 24 cases at contacts, r²SCAN single points in VASP came within 0.08 eV of our DFT code's for one segregation energy each and any shift, and a finer k-mesh moved those by up to 0.04 eV. A longer search found no lower site for that energy but for a form of Se in Si that only a dense sheet can take. A slab thinner by a fifth moved four dopants' energies at one contact by up to 0.07 eV from the semiconductor's interior and 0.13 eV from the metal's.", "limits": "This is one ordered interface at 0 K, with one dopant atom in each cell. It has no steps, dislocations, vacancies, clusters or second phases, which can dominate a real sample, and nothing tests whether so much of the dopant would dissolve.", "interface": "Calculated figures here are r²SCAN's, unless another method is named. Pt (fcc, space group Fm-3m, with a = 3.94 Å before straining) is laid with its (110) face on β-Ga₂O₃(100), and its [0 0 1] direction along the semiconductor's [0 1 −1]. The semiconductor has r²SCAN's own lattice, and the contact is strained to fit it, by −0.1% along that direction and −3.4% across it, with a shear strain of 1.7%. That leaves it under a mean compression of 3.7 GPa, which a relaxed film lacks. That stress raises a dopant's energy inside the contact by about 0.11 eV for each 5 Å³ that it adds, and does the opposite for one that shrinks the crystal. This orientation was picked because it fits a small cell, and needn't be the one in which a real film grows. The oxide ends in its (100)B cleavage, between layers of GaO₆ octahedra. The β-Ga₂O₃ ends in a plane of 6 O and 3 Ga. The next plane has 4 Pt, and the one over it 5 Pt. The bonds from the semiconductor to the contact, up to 1.2 times the sum of the covalent radii, are 2 Ga–Pt of 2.51 to 2.57 Å and 2 O–Pt of 2.21 to 2.24 Å. The slab has 22 Å of the semiconductor under 16 Å of the contact. The contact's far face is held on the strained crystal's sites, and is bare. The semiconductor's far face is bare too. The learned potential PET-MAD searched over where the contact begins and how the two lie, with single atoms of Pt added or removed, and r²SCAN relaxed 10 of its lowest structures. The lowest of those was taken. Short anneals with that potential then found no lower arrangement of the same atoms, and in r²SCAN another is only 0.09 eV higher. The search may have missed a lower structure, and kept only abrupt ones, so any mixing or further reaction of the two crystals is left out. The structure wasn't compared with a measured one.", "definitions": "The segregation energy is that of the cell with Sn on the lowest site found at the interface, less that with it on the lowest found in one side's interior, both in place of Ga. It is negative where the dopant prefers the interface, which reaches from about 4.5 Å under the boundary to 3.1 Å over it. The boundary is the height at which β-Ga₂O₃, below, meets Pt. The energies in sites count from that lowest site at the interface. Every cell is neutral and has one dopant, so in an interior too the dopants form a sheet. Its carriers can pass to the other side, 1 to 2 nm away, so that reference isn't a bulk crystal's at a set Fermi level. The shift is the doped cell's barrier for electrons less the clean cell's, from the electrostatic potential at the deep atoms of each side, so that it includes any band bending in the first 1 to 2 nm. The barrier for holes changes by as much the other way. A barrier lies between the Fermi level and a band edge of bulk β-Ga₂O₃, and is negative where the Fermi level is in that band. It wasn't tried in place of O or Pt or as an interstitial, where it may lie lower.", "warnings": ["Some of these results are doubtful; see the notes after them."], "dopant_density_in_1e14_per_cm2": 1.89, "segregation_energy_eV": {"from the interior of β-Ga₂O₃": {"r2SCAN": -1.65, "HSE06": -1.81}}, "electron_barrier_shift_eV": {"r2SCAN": -0.17, "HSE06": -0.2}, "lowest_site_at_the_interface": {"relaxed_in": "r2SCAN", "place": "the first atomic layer of β-Ga₂O₃", "sort": "in place of Ga", "height_over_the_boundary_A": -1.0, "neighbours": "5 O at 2.09 to 2.18 Å and 1 Pt at 2.53 Å", "replaces_atom": 107}, "barriers_eV": {"r2SCAN": {"clean": {"for electrons": 0.7, "for holes": 2.32}, "doped": {"for electrons": 0.53, "for holes": 2.49}}, "HSE06": {"clean": {"for electrons": 1.14, "for holes": 3.05}, "doped": {"for electrons": 0.94, "for holes": 3.25}}}, "at_a_lower_density_in_r2SCAN": {"dopant_density_in_1e14_per_cm2": 0.94, "segregation_energy_eV": {"from the interior of β-Ga₂O₃": -1.34}, "electron_barrier_shift_eV": -0.09, "neighbours_at_the_interface": "5 O at 2.08 to 2.20 Å and 1 Pt at 2.52 Å"}, "sites": [{"relaxed_in": "r2SCAN", "place": "the interior of β-Ga₂O₃", "sort": "in place of Ga", "height_over_the_boundary_A": -11.0, "neighbours": "6 O at 2.02 to 2.11 Å", "replaces_atom": 62, "counts_as_the_interface": false, "energy_eV": {"r2SCAN": 1.65, "HSE06": 1.81}, "raises_the_upper_ends_levels_against_the_lowers_by_eV": {"r2SCAN": 0.92}}, {"relaxed_in": "r2SCAN", "place": "the sixth atomic layer of β-Ga₂O₃", "sort": "in place of Ga", "height_over_the_boundary_A": -7.1, "neighbours": "6 O at 2.02 to 2.10 Å", "replaces_atom": 67, "counts_as_the_interface": false, "energy_eV": {"r2SCAN": 1.41}, "raises_the_upper_ends_levels_against_the_lowers_by_eV": {"r2SCAN": 0.84}}, {"relaxed_in": "r2SCAN", "place": "the fourth atomic layer of β-Ga₂O₃", "sort": "in place of Ga", "height_over_the_boundary_A": -3.7, "neighbours": "4 O at 1.93 to 2.08 Å", "replaces_atom": 91, "moved_off_that_site_A": 0.5, "counts_as_the_interface": true, "energy_eV": {"r2SCAN": 1.66, "HSE06": 1.67}, "electron_barrier_shift_eV": {"r2SCAN": -0.49, "HSE06": -0.55}}, {"relaxed_in": "r2SCAN", "place": "the first atomic layer of β-Ga₂O₃", "sort": "in place of Ga", "height_over_the_boundary_A": -1.0, "neighbours": "5 O at 2.08 to 2.20 Å and 1 Pt at 2.53 Å", "replaces_atom": 97, "counts_as_the_interface": true, "energy_eV": {"r2SCAN": 0.03, "HSE06": 0.02}, "electron_barrier_shift_eV": {"r2SCAN": -0.14, "HSE06": -0.17}}, {"relaxed_in": "r2SCAN", "place": "the first atomic layer of β-Ga₂O₃", "sort": "in place of Ga", "height_over_the_boundary_A": -1.0, "neighbours": "5 O at 2.09 to 2.18 Å and 1 Pt at 2.53 Å", "replaces_atom": 107, "counts_as_the_interface": true, "energy_eV": {"r2SCAN": 0.0, "HSE06": 0.0}, "electron_barrier_shift_eV": {"r2SCAN": -0.17, "HSE06": -0.2}}, {"relaxed_in": "r2SCAN", "place": "the first atomic layer of β-Ga₂O₃", "sort": "in place of Ga", "height_over_the_boundary_A": -1.0, "neighbours": "5 O at 2.08 to 2.18 Å and 1 Pt at 2.58 Å", "replaces_atom": 117, "moved_off_that_site_A": 0.4, "counts_as_the_interface": true, "energy_eV": {"r2SCAN": 0.11}, "electron_barrier_shift_eV": {"r2SCAN": -0.05}}], "change_in_an_electrons_potential_energy": {"about": "In r²SCAN, with the dopant on that lowest site: the median over the other atoms in slices of 4 Å, against the deep atoms of β-Ga₂O₃.", "height_over_the_boundary_A": [-22, -18, -14, -10, -6, -2, 3, 6, 10, 14, 17], "eV": [0.0, 0.0, 0.0, 0.0, 0.01, 0.0, 0.18, 0.17, 0.17, 0.17, 0.17]}, "structures": {"about": "Cartesian positions in Å, both relaxed in r²SCAN. The doped one has the lowest site at the interface, and began from PET-MAD's relaxed structure. Atoms count from 1.", "cell": [[3.0385, 5.8078, 0.0], [-6.0771, 5.8078, 0.0], [0.0, 0.0, 52.7777]], "boundary_z": 29.53, "held_atoms": [1, 2, 3, 4, 5, 15, 21, 22, 23, 24, 25, 35, 41, 42, 43, 44, 45, 55, 146, 147, 154, 155, 162, 163, 170, 171, 178, 179], "clean": ["Ga -4.556 5.838 7.378", "Ga -3.037 8.734 6.769", "O 1.521 4.183 6.520", "O -4.556 7.484 6.500", "O -3.037 5.851 8.441", "Ga -1.518 8.745 9.680", "Ga -3.037 4.367 13.394", "Ga -3.037 5.756 10.394", "Ga -1.518 7.342 12.603", "O -1.518 4.558 10.515", "O -3.037 8.564 12.513", "O -1.518 7.134 10.597", "O -3.037 5.961 12.424", "O -1.518 4.407 14.431", "O -3.037 8.711 8.662", "Ga 0.001 7.266 15.564", "Ga -1.518 4.276 16.365", "O 0.001 3.068 16.438", "O 0.001 5.677 16.541", "O -1.518 7.226 14.532", "Ga 1.521 5.838 7.378", "Ga 0.001 2.927 6.769", "O -1.518 4.183 6.520", "O -1.518 1.676 6.500", "O 0.001 0.043 8.441", "Ga 1.521 2.938 9.681", "Ga -3.037 10.175 13.393", "Ga -3.037 11.564 10.393", "Ga -4.557 7.342 12.603", "O -4.556 4.558 10.515", "O 0.001 2.756 12.513", "O -4.557 7.134 10.597", "O 0.001 0.153 12.424", "O -4.557 4.407 14.430", "O 0.001 2.903 8.662", "Ga -3.037 7.266 15.564", "Ga -1.518 10.085 16.364", "O -3.038 3.069 16.437", "O -3.038 5.677 16.541", "O -4.557 7.225 14.532", "Ga -1.518 5.838 7.378", "Ga -3.037 2.927 6.769", "O -1.518 9.991 6.520", "O -1.518 7.484 6.500", "O 0.001 5.851 8.441", "Ga -1.518 2.938 9.680", "Ga 0.001 4.367 13.394", "Ga 0.001 5.756 10.393", "Ga -1.518 1.534 12.603", "O 1.521 4.558 10.515", "O 0.001 8.564 12.513", "O 1.521 7.134 10.597", "O 0.001 5.961 12.424", "O 1.520 4.407 14.430", "O -3.037 2.903 8.662", "Ga 0.001 1.458 15.564", "Ga 1.520 4.277 16.365", "O -3.037 8.877 16.438", "O -3.038 11.485 16.541", "O 1.520 7.225 14.532", "Ga -1.516 2.907 19.352", "Ga 0.001 5.895 18.541", "O -1.519 7.104 18.470", "O -1.518 4.493 18.367", "O 0.002 2.947 20.387", "Ga 1.518 5.801 21.506", "Ga 0.000 2.809 22.326", "O -4.555 7.414 22.386", "O 1.518 4.216 22.493", "O -0.001 5.762 20.473", "Ga -1.519 8.714 19.346", "Ga -3.037 5.894 18.542", "O -4.557 7.103 18.473", "O -4.557 4.494 18.366", "O -3.038 2.950 20.381", "Ga -1.518 5.803 21.511", "Ga 0.002 8.624 22.312", "O -1.521 1.603 22.384", "O -1.512 4.213 22.489", "O -3.036 5.761 20.475", "Ga 1.518 2.906 19.349", "Ga 0.000 0.086 18.541", "O 1.520 7.105 18.473", "O 1.519 4.493 18.366", "O -3.038 8.757 20.380", "Ga -4.557 5.805 21.506", "Ga -3.039 8.629 22.310", "O -1.519 7.416 22.386", "O -1.524 10.025 22.487", "O -3.038 11.568 20.474", "Ga -0.002 1.444 25.349", "Ga 1.520 4.437 24.492", "O 0.004 5.639 24.410", "O -0.003 3.023 24.335", "O -4.531 7.310 26.343", "Ga -3.029 10.162 27.439", "Ga -4.567 7.161 28.288", "O -3.023 6.002 28.331", "O -2.918 8.614 28.502", "O 1.510 4.321 26.436", "Ga 0.019 7.256 25.274", "Ga -1.518 4.432 24.492", "O -3.041 5.637 24.388", "O -3.030 3.036 24.308", "O 1.499 7.260 26.362", "Ga -0.010 4.328 27.466", "Ga -1.503 1.505 28.323", "O -0.014 0.153 28.293", "O 0.045 2.746 28.392", "O -1.526 4.319 26.429", "Ga -3.053 7.243 25.257", "Ga -4.558 4.437 24.487", "O -3.037 11.458 24.442", "O -3.043 8.849 24.312", "O -1.524 7.274 26.267", "Ga -3.038 4.339 27.496", "Ga -1.520 7.260 28.160", "O -0.150 5.887 28.484", "O -0.025 8.501 28.352", "O -1.503 10.119 26.419", "Pt 1.692 6.825 30.779", "Pt -1.130 3.354 31.913", "Pt -0.798 5.644 33.304", "Pt -0.521 8.005 34.770", "Pt -2.888 6.672 31.778", "Pt -2.609 9.100 33.295", "Pt -5.341 5.594 34.814", "Pt 1.003 2.103 30.693", "Pt 1.347 4.461 31.998", "Pt 1.608 6.848 33.508", "Pt -1.125 3.350 34.836", "Pt -0.675 5.655 30.659", "Pt -0.496 8.062 31.811", "Pt -3.225 4.473 33.263", "Pt -2.908 6.750 34.756", "Pt -2.682 9.071 30.649", "Pt -5.290 5.569 31.868", "Pt 1.063 2.080 33.438", "Pt 1.326 4.466 34.827", "Pt -3.241 4.480 36.268", "Pt -2.938 6.796 37.678", "Pt -2.635 9.108 39.098", "Pt -5.372 5.633 40.533", "Pt 1.005 2.157 41.961", "Pt 1.309 4.477 43.411", "Pt 1.612 6.800 44.847", "Pt -1.123 3.316 46.278", "Pt 1.018 2.122 36.237", "Pt 1.317 4.464 37.647", "Pt 1.620 6.792 39.092", "Pt -1.118 3.318 40.532", "Pt -0.814 5.632 41.973", "Pt -0.511 7.958 43.413", "Pt -3.250 4.477 44.847", "Pt -2.946 6.800 46.278", "Pt -0.813 5.670 36.193", "Pt -0.513 7.967 37.681", "Pt -3.245 4.479 39.132", "Pt -2.944 6.806 40.555", "Pt -2.641 9.127 41.977", "Pt -5.379 5.643 43.405", "Pt 1.004 2.154 44.847", "Pt 1.308 4.477 46.278", "Pt -2.626 9.086 36.190", "Pt -5.363 5.608 37.679", "Pt 1.007 2.152 39.084", "Pt 1.313 4.471 40.522", "Pt 1.617 6.794 41.957", "Pt -1.118 3.309 43.404", "Pt -0.819 5.638 44.847", "Pt -0.515 7.962 46.278", "Pt 1.619 6.815 36.281", "Pt -1.123 3.341 37.683", "Pt -0.814 5.650 39.095", "Pt -0.509 7.954 40.551", "Pt -3.246 4.476 41.978", "Pt -2.946 6.802 43.415", "Pt -2.642 9.123 44.847", "Pt -5.377 5.639 46.278"], "doped": ["Ga -4.556 5.838 7.185", "Ga -3.037 8.734 6.576", "O 1.521 4.183 6.327", "O -4.556 7.484 6.307", "O -3.037 5.851 8.248", "Ga -1.518 8.752 9.488", "Ga -3.037 4.379 13.203", "Ga -3.037 5.763 10.202", "Ga -1.518 7.353 12.411", "O -1.518 4.564 10.323", "O -3.037 8.576 12.322", "O -1.518 7.141 10.406", "O -3.037 5.972 12.233", "O -1.518 4.424 14.240", "O -3.037 8.711 8.470", "Ga 0.002 7.289 15.372", "Ga -1.518 4.299 16.176", "O 0.002 3.091 16.247", "O 0.002 5.701 16.351", "O -1.518 7.244 14.341", "Ga 1.521 5.838 7.185", "Ga 0.001 2.927 6.576", "O -1.518 4.183 6.327", "O -1.518 1.676 6.307", "O 0.001 0.043 8.248", "Ga 1.521 2.945 9.487", "Ga -3.037 10.187 13.203", "Ga -3.037 11.571 10.202", "Ga -4.556 7.353 12.411", "O -4.556 4.564 10.323", "O 0.002 2.768 12.322", "O -4.556 7.141 10.406", "O 0.002 0.164 12.233", "O -4.556 4.424 14.240", "O 0.001 2.903 8.470", "Ga -3.037 7.289 15.373", "Ga -1.517 10.108 16.174", "O -3.037 3.091 16.247", "O -3.036 5.701 16.351", "O -4.556 7.244 14.341", "Ga -1.518 5.838 7.185", "Ga -3.037 2.927 6.576", "O -1.518 9.991 6.327", "O -1.518 7.484 6.307", "O 0.001 5.851 8.248", "Ga -1.518 2.945 9.488", "Ga 0.001 4.379 13.204", "Ga 0.001 5.763 10.202", "Ga -1.518 1.546 12.411", "O 1.521 4.564 10.323", "O 0.002 8.576 12.322", "O 1.521 7.141 10.406", "O 0.002 5.972 12.233", "O 1.521 4.424 14.240", "O -3.037 2.903 8.470", "Ga 0.002 1.481 15.372", "Ga 1.521 4.300 16.175", "O -3.037 8.899 16.247", "O -3.037 11.509 16.351", "O 1.521 7.244 14.341", "Ga -1.514 2.935 19.165", "Ga 0.002 5.923 18.349", "O -1.517 7.133 18.280", "O -1.517 4.520 18.177", "O 0.003 2.980 20.201", "Ga 1.520 5.839 21.314", "Ga 0.002 2.844 22.146", "O -4.552 7.454 22.195", "O 1.517 4.258 22.305", "O 0.001 5.796 20.282", "Ga -1.517 8.743 19.157", "Ga -3.036 5.922 18.350", "O -4.556 7.132 18.283", "O -4.555 4.522 18.175", "O -3.037 2.983 20.192", "Ga -1.516 5.841 21.319", "Ga 0.004 8.659 22.122", "O -1.519 1.640 22.191", "O -1.507 4.252 22.300", "O -3.034 5.795 20.284", "Ga 1.517 2.935 19.161", "Ga 0.001 0.115 18.349", "O 1.522 7.134 18.283", "O 1.520 4.521 18.176", "O -3.037 8.790 20.189", "Ga -4.555 5.846 21.313", "Ga -3.037 8.668 22.118", "O -1.519 7.453 22.195", "O -1.523 10.066 22.295", "O -3.037 11.601 20.283", "Ga 0.012 1.490 25.196", "Ga 1.527 4.487 24.300", "O 0.007 5.684 24.234", "O -0.002 3.062 24.158", "O -4.510 7.366 26.175", "Ga -3.013 10.171 27.247", "Ga -4.519 7.262 28.169", "O -3.010 6.050 28.170", "O -2.944 8.648 28.340", "O 1.527 4.389 26.244", "Ga 0.023 7.305 25.092", "Ga -1.519 4.475 24.296", "O -3.041 5.684 24.191", "O -3.025 3.075 24.113", "O 1.497 7.313 26.204", "Ga -0.014 4.400 27.237", "Sn -1.516 1.504 28.346", "O 0.092 0.167 28.084", "O 0.079 2.837 28.177", "O -1.546 4.361 26.230", "Ga -3.057 7.292 25.060", "Ga -4.559 4.488 24.286", "O -3.035 11.517 24.259", "O -3.043 8.898 24.115", "O -1.528 7.325 26.073", "Ga -3.055 4.424 27.294", "Ga -1.556 7.309 27.963", "O -0.176 5.949 28.254", "O -0.106 8.609 28.192", "O -1.502 10.148 26.208", "Pt 1.674 6.816 30.819", "Pt -1.115 3.336 31.945", "Pt -0.797 5.620 33.347", "Pt -0.520 7.985 34.767", "Pt -2.897 6.644 31.773", "Pt -2.616 9.076 33.262", "Pt -5.342 5.571 34.807", "Pt 1.034 2.046 30.646", "Pt 1.348 4.417 31.955", "Pt 1.612 6.803 33.497", "Pt -1.116 3.302 34.850", "Pt -0.700 5.623 30.697", "Pt -0.503 8.048 31.810", "Pt -3.228 4.457 33.278", "Pt -2.921 6.748 34.757", "Pt -2.672 9.037 30.598", "Pt -5.289 5.534 31.836", "Pt 1.055 2.051 33.427", "Pt 1.333 4.429 34.815", "Pt -3.238 4.463 36.263", "Pt -2.934 6.784 37.674", "Pt -2.630 9.093 39.100", "Pt -5.369 5.619 40.541", "Pt 1.005 2.151 41.962", "Pt 1.308 4.473 43.412", "Pt 1.612 6.800 44.847", "Pt -1.123 3.316 46.278", "Pt 1.022 2.100 36.253", "Pt 1.322 4.446 37.655", "Pt 1.626 6.776 39.106", "Pt -1.117 3.311 40.528", "Pt -0.813 5.625 41.969", "Pt -0.512 7.954 43.413", "Pt -3.250 4.477 44.847", "Pt -2.946 6.800 46.278", "Pt -0.809 5.648 36.182", "Pt -0.506 7.948 37.673", "Pt -3.241 4.464 39.126", "Pt -2.940 6.791 40.551", "Pt -2.639 9.114 41.978", "Pt -5.378 5.638 43.405", "Pt 1.004 2.154 44.847", "Pt 1.308 4.477 46.278", "Pt -2.625 9.073 36.184", "Pt -5.357 5.589 37.687", "Pt 1.011 2.138 39.094", "Pt 1.316 4.462 40.530", "Pt 1.617 6.790 41.963", "Pt -1.119 3.309 43.405", "Pt -0.819 5.638 44.847", "Pt -0.515 7.962 46.278", "Pt 1.628 6.777 36.288", "Pt -1.117 3.315 37.682", "Pt -0.810 5.635 39.079", "Pt -0.506 7.941 40.545", "Pt -3.245 4.466 41.975", "Pt -2.946 6.796 43.414", "Pt -2.642 9.123 44.847", "Pt -5.377 5.639 46.278"]}, "notes_on_the_results": {"warnings": ["In r²SCAN a site about halfway to the interior of β-Ga₂O₃ differs from the like site there by −0.24 eV, so that reference depends on its depth or its neighbours.", "In r²SCAN the segregation energy from β-Ga₂O₃ changes by +0.31 eV at the lower density, so the main value isn't a lone dopant's."]}, "run_times": ["r²SCAN relaxation in our DFT code, 19 runs (179 atoms): 578 to 1,668 s each on 16 vCPUs (AMD EPYC, Intel Xeon).", "search of the dopant's sites with the learned potential PET-MAD (179 atoms): 508 s on 16 vCPUs (AMD EPYC).", "r²SCAN single point in our DFT code, 20 runs (179 atoms): 93 to 1,255 s each on 16 vCPUs (AMD EPYC).", "HSE06 single point in our DFT code, 5 runs (179 atoms): 545 to 949 s each on 60 vCPUs (AMD EPYC, Intel Xeon).", "HSE06 single point in our DFT code, 5 runs (179 atoms): 291 to 699 s each on 32 vCPUs (AMD EPYC).", "r²SCAN relaxation in our DFT code, 3 runs (358 atoms): 986 to 1,257 s each on 32 vCPUs (AMD EPYC).", "r²SCAN single point in our DFT code, 3 runs (358 atoms): 838 to 978 s each on 32 vCPUs (AMD EPYC).", "r²SCAN band edges of a bulk crystal in our DFT code, 2 runs (10 atoms): 10 to 37 s each on 16 vCPUs (AMD EPYC).", "HSE06 band edges of a bulk crystal in our DFT code (10 atoms): 34 s on 16 vCPUs (AMD EPYC)."]}